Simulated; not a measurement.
{"formula": "Sc4BiPTe2", "space_group": "P2/m", "property": "plasma frequency and Fermi velocity", "method": {"name": "r²SCAN", "program": "The DFT code and BoltzTraP2 26.3.1", "known_error": "In our tests on 28 metals, its plasma frequencies missed the measured ones by 13% in the median and were mostly too high, most of all in the magnets Fe and FeSn, at 1.7 and 2.6 times the measured."}, "notes": ["BoltzTraP2 interpolated the bands from 793 irreducible k-points. The sums over the Fermi surface are at 300 K, without spin–orbit coupling. The plasma frequency is Drude's, unscreened. All electrons are taken to have one mean free path λ, which isn't calculated. Correlations that make electrons heavier are left out."], "structure": {"cell": {"a": 7.111, "b": 4.046, "c": 7.125, "beta": 109.13}, "sites": [["Sc", "2m", 0.2145, 0, 0.7153], ["Sc", "2n", 0.2266, 0.5, 0.2709], ["Bi", "1a", 0, 0, 0], ["P", "1f", 0, 0.5, 0.5], ["Te", "1e", 0.5, 0.5, 0], ["Te", "1g", 0.5, 0, 0.5]], "relaxed_in": "r²SCAN", "starting_structure": "a calculated one from the Alexandria database"}, "values": {"plasma_frequency_eV": 3.02, "rms_fermi_velocity_1e5_m_per_s": 4.02, "resistivity_times_mean_free_path_1e-16_ohm_m2": 22.7, "lowest_plasma_frequency_eV": 2.44, "highest_plasma_frequency_eV": 3.59, "resistivity_times_mean_free_path_along_best_axis_1e-16_ohm_m2": 16.4, "resistivity_times_mean_free_path_along_worst_axis_1e-16_ohm_m2": 34.4}, "ground_state": {"method": "r²SCAN", "program": "dft", "energy_above_hull_meV_per_atom": 71, "magnetic_order": "none"}, "notes_on_the_results": {"notes": ["The plasma frequency is 3.59 eV along b, 2.93 at 16° from a and 2.44 at 16° from the normal to the ab plane, with a root mean square of 3.02. On their own k-mesh, these sums have 0.52 states per eV and atom at the Fermi level.", "The resistivity times λ is 16.4 × 10⁻¹⁶ Ω m² along b, 23.7 at 14° from a and 34.4 at 14° from the normal to the ab plane, with a harmonic mean of 22.7."]}, "run_times": {"this_property": ["r²SCAN single point with band energies, 5 runs (8 atoms, 240 k-points): from 9 s (bands at 113 k-points) to 15 s (bands at 793 k-points) on 16 vCPUs (AMD EPYC), summing to 64 s.", "BoltzTraP2, band interpolation and Boltzmann transport, 3 runs (8 atoms, 4 bands): from 3 s (113 irreducible k-points) to 6 s (793 irreducible k-points) on 4 vCPUs (AMD EPYC), summing to 13 s.", "Together these used 18 vCPU-minutes."]}}